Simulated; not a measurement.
{"formula": "Zn8In", "space_group": "I4/mmm", "property": "plasma frequency and Fermi velocity", "method": {"name": "r²SCAN", "program": "The DFT code and BoltzTraP2 26.3.1", "known_error": "In our tests on 28 metals, its plasma frequencies missed the measured ones by 13% in the median and were mostly too high, most of all in the magnets Fe and FeSn, at 1.7 and 2.6 times the measured."}, "notes": ["BoltzTraP2 interpolated the bands from 14322 irreducible k-points. The sums over the Fermi surface are at 300 K, without spin–orbit coupling. The plasma frequency is Drude's, unscreened. All electrons are taken to have one mean free path λ, which isn't calculated. Correlations that make electrons heavier are left out."], "values": {"plasma_frequency_eV": 10.92, "rms_fermi_velocity_1e5_m_per_s": 15.6, "resistivity_times_mean_free_path_1e-16_ohm_m2": 6.69, "lowest_plasma_frequency_eV": 10.83, "highest_plasma_frequency_eV": 11.09, "resistivity_times_mean_free_path_along_best_axis_1e-16_ohm_m2": 6.53, "resistivity_times_mean_free_path_along_worst_axis_1e-16_ohm_m2": 6.78}, "structure": {"cell": {"a": 8.426, "c": 3.962}, "sites": [["Zn", "8h", 0.3236, 0.3236, 0], ["Zn", "8i", 0.3417, 0, 0], ["In", "2a", 0, 0, 0]], "relaxed_in": "r²SCAN", "starting_structure": "a calculated one from the Alexandria database"}, "ground_state": {"method": "r²SCAN", "program": "dft", "energy_above_hull_meV_per_atom": 74, "magnetic_order": "none"}, "notes_on_the_results": {"notes": ["The plasma frequency is 10.83 eV in the ab plane and 11.09 along c, with a root mean square of 10.92. On their own k-mesh, these sums have 0.29 states per eV and atom at the Fermi level.", "The resistivity times λ is 6.78 × 10⁻¹⁶ Ω m² in the ab plane and 6.53 along c, with a harmonic mean of 6.69."]}, "run_times": {"this_property": ["r²SCAN single point with band energies, 2 runs (9 atoms, 320 k-points): 16 s (bands at 78 k-points) and 20 s (bands at 150 k-points) on 4 vCPUs (AMD EPYC).", "r²SCAN single point with band energies, 39 runs (9 atoms, 320 k-points): from 10 s (bands at 469 k-points) to 19 s (bands at 780 k-points) on 16 vCPUs, summing to 9.4 min.", "BoltzTraP2, band interpolation and Boltzmann transport, 5 runs (9 atoms, 8 bands): from 10 s (150 irreducible k-points) to 54 s (2,418 irreducible k-points) on 4 vCPUs (AMD EPYC), summing to 1.7 min.", "BoltzTraP2, band interpolation and Boltzmann transport, 2 runs (9 atoms, 8 bands): 3.9 min (7,017 irreducible k-points) and 17 min (14,322 irreducible k-points) on 32 vCPUs (Intel Xeon).", "Together these used 14 vCPU-hours."]}}